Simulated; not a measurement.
{"film": "amorphous Ga–Zn oxide (Ga:Zn = 1:2)", "defect": "an oxygen vacancy", "method": "Plane-wave PAW DFT in VASP 6.6.1, with the potentials In_d, Ga_d_GW, Zn, O and H, at 450 eV, in a periodic amorphous cell of about 72 metal atoms, made self-consistent at the one k-point (¼, ¼, ¼). Each run begins with a rough one in PBEsol, which in a charged cell gives a BRMIX warning, as it starts from neutral atoms. Every run is a single point at a structure that r²SCAN relaxed in our DFT code, in a cell that a learned potential had quenched. A defect's structure is a minimum from a search about one site. It needn't be the lowest there, nor its charge the stable one. The cell has one defect for about 100 O, and a uniform background cancels any charge. Its O are matched to the perfect film's by the least movement, which also names any vacant site, and a distance from the defect is from the nearest of that site and its H. The O K edge is the absorption of X-rays by one O's 1s electron, in the dipole approximation, as the mean of three polarisations. The cell is made self-consistent, without spin, with a whole 1s electron or half of one taken from that O and from the cell, in the meta-GGA r²SCAN or LAK. With that density held, the empty levels are found at four special k-points. A line's energy is its level, plus the cost in total energy of the whole hole in the same functional, plus one constant for each method, which puts crystalline ZnO's highest peak at 537.6 eV, the median of seven published spectra, which span 1.1 eV. Lines are Gaussians, 1 eV wide at half height, and there are no vibrations or excitations of a second electron. Everything is for 528 to 548 eV. The edge is where the cross-section first reaches 0.25 Mb, the mean energy is weighted by it, and a peak is a maximum that stands out by 3% of the highest. An initial-state shift is the depth of r²SCAN's 1s level with no hole, less the mean in the perfect cell. For that, the levels of the half of the atoms that lie furthest from the defect are aligned with the perfect cell's. The O is the hydroxyl's, or at a vacancy the one within 4 Å whose level the vacancy changes most, up or down. It's compared with the O at the same site of the perfect film. A film's spectrum would be the mean over all its O. The initial-state shifts aren't corrected for the charged defect's periodic images or background. In, Ga and Zn count as bonded to O within 2.65, 2.35 and 2.5 Å, and to H within 2.45, 2.2 and 2.25, and H to O within 1.3.", "film's_making": "The film is modelled by 7 cubic, periodic and stoichiometric cells of 156 atoms, with no surface and no hydrogen of their own. A learned potential cooled each from a melt, at 30 K/ps from 1,900 to 700 K, at no pressure. Most compositions were cooled more slowly, but those like this one then tend to crystallise. 1 more of this film's cells was dropped for beginning to crystallise. r²SCAN relaxed the cells to zero pressure, though a cube keeps a shear stress of about 1 GPa, and aged them: it put a vacancy (neutral, and +2) or a proton at each O, or a hydride beside each metal atom, relaxed, undid that and relaxed again, and kept any form that was over 0.04 eV lower with no O–O or metal–metal bond. A wider search can still find lower ones. A sputtered or ALD film isn't made so, and its structure may differ.", "known_errors": "At three sites in r²SCAN with a whole hole, a 3×3×3 mesh in place of the four k-points changed the cross-section by 1% on average, and moved the edge and peaks by at most 0.1 eV, though a faint peak can come or go. No larger cell was tried, and no second code has repeated a spectrum.", "lab_check": "Six measured peaks of crystalline β-Ga₂O₃, In₂O₃ and Mg(OH)₂ were compared with our nearest ones. On the scale that we had fixed beforehand, from the highest peaks of ZnO and MgO, r²SCAN's with a whole hole were 1.0 eV off on average, or 30% of the peaks' spacing, which misses our bar of 15%. That matched different peaks of MgO, so after seeing the spectra we set the scale here on ZnO alone. On it the miss is 0.5 eV (15%) with a whole hole in either functional, which is no fresh test. Half a hole does as well on the oxides, but gives no separate first peak in the hydroxide. The heights weren't checked, and we found no measured spectrum of a film like these or of a defect.", "series": "O K edges: oxygen vacancies in amorphous Ga–Zn oxide (Ga:Zn = 1:2)", "cell": {"name": "cell 5, site 113", "atoms_with_no_defect": "Ga24 Zn48 O84", "side_Å": 12.67, "film's_density_g/cm³": 5.14}, "charge": "+2", "metals_about_the_vacant_site_in_the_perfect_film": "GaZn2", "atoms_within_4_Å_of_the_defect_or_described_below,_by_their_numbers_in_this_cell,_xyz_in_Å": "the vacant site: 0.00 0.00 0.00; Zn 31: 1.16 -1.77 -0.89; O 141: -2.35 -0.30 0.92; Zn 56: -2.19 -0.92 -0.94; O 105: -0.55 2.28 -1.28; O 82: -0.75 -2.12 -1.48; O 75: 1.19 0.19 2.59; Ga 14: 1.24 1.93 1.77; O 150: 0.85 -2.72 0.73; O 72: 2.44 -0.61 -1.57; Zn 27: 1.09 -1.75 2.33; Zn 64: 2.70 1.20 -1.08; O 133: -0.55 2.56 1.77; O 128: 1.99 2.52 0.22; Zn 28: -2.17 1.45 2.04; Ga 22: -1.04 1.60 -2.85; O 113: -2.51 0.43 -2.43; Ga 2: -2.29 -1.55 2.32; Zn 36: -0.87 -3.52 0.10; Zn 32: -1.32 3.52 -0.01; O 137: -0.70 -2.05 3.21; Zn 44: 1.05 3.46 -1.42; O 153: 0.11 0.60 -3.88", "O": "atom 82", "is": "the most changed O within 4 Å", "neighbours_(and_how_many_O_each_metal_has)": "Ga at 1.87 Å (4 O), Zn at 1.96 Å (4 O), Zn at 2.03 Å (4 O), Zn at 2.12 Å (4 O)", "from_the_defect_Å": 2.69, "in_the_perfect_film": "Ga at 1.84 Å (4 O), Zn at 2.05 Å (4 O), Zn at 2.05 Å (4 O), Zn at 2.09 Å (4 O)", "moved_from_there_Å": 0.1, "initial-state_shift_in_r²SCAN_eV": 0.73, "of_which_the_change_from_the_perfect_film_eV": 0.44, "absorption_in_the_perfect_film": {"cross-section_in_Mb_at_every_0.5_eV_from_528_eV": {"r²SCAN, whole hole": "0.00 0.00 0.00 0.00 0.00 0.00 0.01 0.04 0.11 0.23 0.42 0.63 0.82 1.01 1.14 1.24 1.30 1.22 1.14 0.95 0.68 0.56 0.55 0.54 0.54 0.51 0.45 0.40 0.39 0.40 0.40 0.37 0.33 0.28 0.28 0.31 0.31 0.29 0.29 0.30 0.32", "r²SCAN, half a hole": "0.00 0.00 0.00 0.00 0.00 0.00 0.02 0.07 0.15 0.26 0.38 0.50 0.64 0.79 0.96 1.21 1.41 1.44 1.38 1.21 0.97 0.84 0.78 0.79 0.80 0.70 0.59 0.52 0.50 0.52 0.53 0.47 0.38 0.35 0.38 0.38 0.34 0.33 0.32 0.33 0.37", "LAK, whole hole": "0.00 0.00 0.00 0.00 0.00 0.00 0.01 0.05 0.12 0.25 0.43 0.62 0.82 1.01 1.14 1.26 1.30 1.16 1.04 0.86 0.64 0.54 0.52 0.51 0.51 0.48 0.43 0.39 0.37 0.39 0.39 0.37 0.32 0.28 0.28 0.31 0.30 0.28 0.28 0.29 0.32"}, "peaks_in_eV_(and_Mb)": {"r²SCAN, whole hole": "535.9 (1.30)", "r²SCAN, half a hole": "536.3 (1.44)", "LAK, whole hole": "535.8 (1.31)"}, "edge_eV": {"r²SCAN, whole hole": 532.56, "r²SCAN, half a hole": 532.47, "LAK, whole hole": 532.5}, "mean_energy_eV": {"r²SCAN, whole hole": 538.42, "r²SCAN, half a hole": 538.8, "LAK, whole hole": 538.38}}, "absorption_with_the_defect": {"cross-section_in_Mb_at_every_0.5_eV_from_528_eV": {"r²SCAN, whole hole": "0.00 0.00 0.00 0.00 0.00 0.00 0.00 0.01 0.04 0.14 0.37 0.71 0.95 1.05 1.16 1.27 1.30 1.24 1.15 1.03 0.78 0.58 0.54 0.51 0.44 0.42 0.41 0.37 0.36 0.35 0.33 0.35 0.37 0.34 0.30 0.30 0.31 0.31 0.32 0.33 0.33", "r²SCAN, half a hole": "0.00 0.00 0.00 0.00 0.00 0.00 0.01 0.03 0.08 0.19 0.35 0.54 0.68 0.81 0.97 1.17 1.38 1.49 1.52 1.38 1.07 0.91 0.85 0.73 0.65 0.61 0.54 0.50 0.47 0.43 0.43 0.46 0.43 0.38 0.37 0.38 0.37 0.36 0.38 0.36 0.34", "LAK, whole hole": "0.00 0.00 0.00 0.00 0.00 0.00 0.00 0.01 0.06 0.20 0.47 0.75 0.91 1.00 1.13 1.26 1.30 1.22 1.09 0.94 0.72 0.56 0.52 0.48 0.41 0.39 0.37 0.35 0.36 0.34 0.33 0.35 0.36 0.32 0.28 0.29 0.31 0.31 0.31 0.33 0.32"}, "peaks_in_eV_(and_Mb)": {"r²SCAN, whole hole": "535.9 (1.30), 543.9 (0.37)", "r²SCAN, half a hole": "536.9 (1.52)", "LAK, whole hole": "535.9 (1.31)"}, "edge_eV": {"r²SCAN, whole hole": 532.78, "r²SCAN, half a hole": 532.7, "LAK, whole hole": 532.62}, "mean_energy_eV": {"r²SCAN, whole hole": 538.43, "r²SCAN, half a hole": 538.82, "LAK, whole hole": 538.35}}, "change_from_the_perfect_film_eV": {"edge": {"r²SCAN, whole hole": 0.22, "r²SCAN, half a hole": 0.23, "LAK, whole hole": 0.12}, "mean energy": {"r²SCAN, whole hole": 0.01, "r²SCAN, half a hole": 0.02, "LAK, whole hole": -0.03}}, "run_times": ["r²SCAN ground state, with core levels and field gradients, in VASP, 2 runs (155 to 156 atoms): 471 to 606 s each on 16 vCPUs (AMD EPYC, Intel Xeon).", "r²SCAN single point with a core hole, and its absorption at that density, in VASP, 2 runs (155 to 156 atoms): 1,126 to 1,409 s each on 16 vCPUs (AMD EPYC, Intel Xeon).", "r²SCAN single point with half a core hole, and its absorption at that density, in VASP, 2 runs (155 to 156 atoms): 1,670 to 1,777 s each on 16 vCPUs (AMD EPYC).", "LAK single point with a core hole, and its absorption at that density, in VASP, 2 runs (155 to 156 atoms): 1,766 to 1,970 s each on 16 vCPUs (Intel Xeon).", "LAK ground state, with core levels and field gradients, in VASP, 2 runs (155 to 156 atoms): 540 to 696 s each on 16 vCPUs (AMD EPYC)."]}